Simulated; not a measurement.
{"formula": "LaAgTe2", "space_group": "P2_1/c", "property": "effective masses", "method": {"name": "r²SCAN+rVV10 without spin–orbit coupling or phonons, as the bare bands' conductivity masses, averaged over each edge's carriers at 300 K", "program": "The DFT code and BoltzTraP2 26.3.1", "known_error": "In our tests against HSE06 with spin–orbit coupling, r²SCAN's mean masses were 8% off for the electrons of 12 semiconductors and 13% off for the holes of nine, which were mostly too light."}, "notes": ["A carrier's mass is the harmonic mean over directions.", "The distance to the next band is the least at one k-point, among the states within 0.1 eV of the edge.", "Spin–orbit coupling on its heavy atoms can change the masses markedly.", "The remaining notes are on the crystal's structure and ground state.", "r²SCAN+rVV10 puts Cu's and Ag's filled d levels too high, so such a compound's gap is typically 0.6 to 1.1 eV too narrow, and can close.", "With spin–orbit coupling a gap in r²SCAN+rVV10 is usually too narrow, so it needn't be nearer the real one than the gap without."], "structure": {"cell": {"a": 7.352, "b": 8.204, "c": 7.942, "beta": 96.54}, "sites": [["Ag", "4e", 0.066, 0.1635, 0.0402], ["La", "4e", 0.3036, 0.5429, 0.2008], ["Te", "4e", 0.1125, 0.6023, 0.7891], ["Te", "4e", 0.4302, 0.225, 0.9986]], "relaxed_in": "r²SCAN+rVV10", "starting_structure": "a calculated one from the Alexandria database"}, "values": {"electron_mass_mₑ": 0.39, "electron_masses_by_direction_mₑ": {"at 11° from [101]": 0.23, "along b": 0.39, "at 16° from [10−1]": 1.2}, "electron_density_of_states_mass_mₑ": 0.43, "effective_density_of_conduction_states_at_300_K_per_cm3": 7.1e+18, "conduction_bottom_at": "Γ", "distance_to_the_next_conduction_band_eV": 0.77, "hole_mass_mₑ": 0.37, "hole_masses_by_direction_mₑ": {"at 4° from [101]": 0.16, "at 8° from [10−1]": 0.84, "along b": 1.2}, "hole_density_of_states_mass_mₑ": 0.51, "effective_density_of_valence_states_at_300_K_per_cm3": 9.2e+18, "valence_top_at": "Γ", "distance_to_the_next_valence_band_eV": 0.06}, "ground_state": {"method": "r²SCAN+rVV10", "program": "dft", "energy_above_hull_meV_per_atom": 6, "magnetic_order": "none"}, "run_times": {"this_property": ["r²SCAN+rVV10 single point with band energies, 6 runs (16 atoms, 54 k-points): from 20 s (bands at 40 k-points) to 53 s (bands at 320 k-points) on 16 vCPUs (AMD EPYC), summing to 4.2 min.", "BoltzTraP2, band interpolation and Boltzmann transport (16 atoms, 5 bands, 672 irreducible k-points): 21 s on 4 vCPUs (AMD EPYC).", "Together these used 69 vCPU-minutes."]}}